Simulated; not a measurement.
{"formula": "TaBr2F2", "space_group": "Immm", "property": "refractive index and optical absorption", "method": {"name": "r²SCAN+rVV10 by independent particles, moved to HSE06's gap, without excitons, local fields, phonons or spin–orbit coupling", "program": "dft", "known_error": "In our tests on 54 crystals with direct gaps over 1.2 eV, it missed the refractive index measured below the gap by 3% on average, while Abbe numbers were about a quarter too high, and absorption near the edge was often only half the measured."}, "notes": ["Local fields would lower the index and the absorption most for light polarised perpendicular to its chains.", "The onsets share the error of HSE06's gap. We have no test on such crystals, and in our tests on other compounds of early transition metals HSE06 was usually wider than the measured gap, mostly an edge of absorption, by 0.4 to 1.0 eV.", "The remaining notes are on the crystal's structure and ground state.", "The gap of a halide in r²SCAN+rVV10 is typically 25 to 35% too narrow, by our tests."], "caution": "Some of these results are doubtful; see the notes after them.", "structure": {"cell": {"a": 6.923, "b": 7.771, "c": 7.871}, "sites": [["Ta", "4e", 0.2136, 0, 0], ["Br", "4i", 0, 0, 0.2651], ["Br", "4j", 0.5, 0, 0.2245], ["F", "8n", 0.2261, 0.2415, 0]], "relaxed_in": "r²SCAN+rVV10", "starting_structure": "a calculated one from the Open Quantum Materials Database"}, "values": {"refractive_index_at_long_wavelengths": 2.05, "electronic_permittivity": 4.2, "refractive_index_at_589_nm": 2.14, "refractive_index_at_589_nm_by_polarisation": {"along a": 2.47, "along b": 1.83, "along c": 2.06}, "birefringence_at_long_wavelengths": 0.515, "birefringence_at_589_nm": 0.641, "abbe_number": 15, "onset_of_direct_absorption_at_1_per_μm_eV": 3.78, "onset_above_band_gap_eV": 0.73, "onset_of_direct_absorption_at_10_per_μm_eV": 3.94, "direct_absorption_at_589_nm_per_μm": 0, "efficiency_of_an_ideal_solar_cell_0.5_μm_thick_by_direct_absorption_percent": 0.8}, "ground_state": {"method": "r²SCAN+rVV10", "program": "dft", "energy_above_hull_meV_per_atom": 0, "magnetic_order": "none"}, "notes_on_the_results": {"notes": ["Every transition is moved up by 0.82 eV, which makes the least direct gap 3.22 eV, as in HSE06. The band gap in HSE06 is 3.05 eV, and without phonons nothing is absorbed between the two.", "The transition across r²SCAN+rVV10's least direct gap, at Γ, is weak: its Kane energy 2|p|²/m is 0.02 eV, as a mean over polarisations (0.00 along a, 0.07 along b and 0.00 along c). The first transition at that point whose mean Kane energy is 1 eV or more lies 1.12 eV higher.", "Direct absorption that is under 1 per μm, but can still matter in a thick piece, begins at the least direct gap of 3.22 eV.", "Some polarisation reaches 1 per μm at 3.22 eV, and each has done so by 4.45 eV. But they don't all reach it at once until 4.86 eV. By axis, it is first reached at 3.72 eV along a, 3.22 eV along b and 4.45 eV along c.", "Up to 10 eV, the mean ε₂, smoothed by 0.1 eV, has 5 peaks, of which the lowest in energy and the most prominent are 8.0 at 4.1 eV, 7.9 at 7.3 eV, 5.4 at 7.9 eV and 4.2 at 9.2 eV.", "Sunlight (AM1.5G) offers 1.6 mA/cm² above the band gap of 3.05 eV, of which a film 500 nm thick on a mirror, with no reflection at its front, absorbs 0.3 by direct transitions. With only the radiative loss of a perfect absorber with that gap, a film's efficiency would be 0.8%.", "Spin–orbit coupling, which is left out, narrows the least direct gap by 0.05 eV, and may move the onsets by as much."]}, "run_times": {"this_property": ["HSE06 single point with band energies (10 atoms, 45 k-points, bands at 6 k-points): 9 s on 16 vCPUs (AMD EPYC).", "r²SCAN+rVV10 single point with independent-particle optics (10 atoms, 72 k-points, 36-point k-mesh for the optics, 92 bands, k·p interpolation between the k-points): 47 s on 4 vCPUs (Intel Xeon).", "r²SCAN+rVV10 single point with independent-particle optics (10 atoms, 72 k-points, 1 k-point for the optics, 27 empty bands): 12 s on 4 vCPUs (AMD EPYC).", "Together these used 6.3 vCPU-minutes."]}}